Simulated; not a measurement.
{"formula": "BiMnInO6", "space_group": "P-31c", "property": "electronic permittivity and Born charges", "method": {"name": "HSE06 perturbation theory, with the ions held, on the structure from r²SCAN+U (U = 1.7 eV on Mn), in its magnetic order and averaged over that order's domains", "program": "dft", "known_error": "In our tests of HSE06 on 15 magnetic insulators, beside four in which it gave no value or didn't finish, the electronic permittivity was typically 6% from the measured one, and no crystal's mean error was much over 10%, except in two compounds of Eu, whose values were 20 and 51% too high."}, "notes": ["The indices and the reflectance, at normal incidence, hold well below the gap and above the vibrations, and the polarisability is by Clausius and Mossotti's relation. A single permittivity is a mean over directions, and the single index and the reflectance follow from the mean electronic permittivity. The principal indices are listed lowest first, and the birefringence is their spread.", "Tensors have x along a and y in the plane of a and b, and a Born tensor is that of the atom at its site's listed position, with a row for each direction of the field.", "The structure's stability wasn't tested in HSE06.", "The values leave out spin–orbit coupling.", "The remaining notes are on the crystal's structure and ground state.", "In our tests on oxides, the gap in r²SCAN with a U missed measured ones by 0.5 eV on average, and was about as often too wide as too narrow.", "r²SCAN+U can choose the wrong magnetic order, or give one to a crystal that really has none."], "caution": "Some of these results are doubtful; see the notes after them.", "values": {"electronic_permittivity": 5.57, "refractive_index": 2.36, "principal_refractive_indices": [2.113, 2.475, 2.475], "birefringence": 0.363, "reflectance_below_the_gap": 0.164, "electronic_polarisability_Å3_per_formula_unit": 15.4, "electronic_permittivity_tensor": [[6.13, 0, 0], [0, 6.13, 0], [0, 0, 4.46]], "born_charges_e": [{"site": "Bi", "mean": 4.83, "tensor": [[5.69, 0, 0], [0, 5.69, 0], [0, 0, 3.11]]}, {"site": "Mn", "mean": 4.25, "tensor": [[4.98, 0, 0], [0, 4.98, 0], [0, 0, 2.78]]}, {"site": "In", "mean": 4.14, "tensor": [[3.9, -0.11, 0], [0.11, 3.9, 0], [0, 0, 4.63]]}, {"site": "O", "mean": -2.2, "tensor": [[-2.25, -0.53, -0.03], [-0.66, -2.6, -0.88], [0.14, -0.88, -1.75]]}]}, "structure": {"cell": {"a": 5.2, "c": 9.119}, "sites": [["Bi", "2c", "1/3", "2/3", 0.25], ["Mn", "2d", "2/3", "1/3", 0.25], ["In", "2b", 0, 0, 0], ["O", "12i", 0.0286, 0.3667, 0.6323]], "relaxed_in": "r²SCAN+U (U = 1.7 eV on Mn)", "starting_structure": "a calculated one from the Alexandria database"}, "ground_state": {"method": "r²SCAN+U", "program": "dft", "energy_above_hull_meV_per_atom": 58, "magnetic_order": "antiferromagnetic"}, "notes_on_the_results": {"notes": ["Those differ slightly, which adds to the error of any difference between the runs, and can by itself fail a check.", "The field's k-mesh was a little too coarse. So HSE06's response is corrected by half of the change that PBEsol+U shows from that mesh to a converged one, since HSE06's electronic permittivity changed by about that share in our tests. Uncorrected, the mean electronic permittivity is 5.45."]}, "run_times": {"this_property": ["HSE06 single point (36 atoms, 12 k-points, spin-polarised): 66 s on 16 vCPUs (Intel Xeon).", "HSE06 DFPT permittivity and Born charges with their ground state (36 atoms, 12 k-points, spin-polarised): 61 min on 32 vCPUs (Intel Xeon).", "PBEsol+U single point (36 atoms, 24 k-points, spin-polarised): 31 s on 4 vCPUs (AMD EPYC).", "PBEsol+U single point (36 atoms, 90 k-points, spin-polarised): 38 s on 16 vCPUs (Intel Xeon).", "PBEsol+U single point with band energies, 2 runs (36 atoms, 90 k-points, spin-polarised): 24 s (bands at 10 k-points) and 42 s (bands at 47 k-points) on 16 vCPUs (Intel Xeon).", "PBEsol+U DFPT permittivity and Born charges with their ground state (36 atoms, 12 k-points, spin-polarised): 2.1 min on 16 vCPUs (AMD EPYC).", "PBEsol+U DFPT permittivity and Born charges with their ground state (36 atoms, 54 k-points, further k-points of its own for the field's response, spin-polarised): 4.2 min on 16 vCPUs (Intel Xeon).", "Together these used 35 vCPU-hours."]}}